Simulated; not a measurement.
{"formula": "Sc4Au3Zn", "space_group": "R-3m", "property": "plasma frequency and Fermi velocity", "method": {"name": "r²SCAN", "program": "The DFT code and BoltzTraP2 26.3.1", "known_error": "In our tests on 28 metals, its plasma frequencies missed the measured ones by 13% in the median and were mostly too high, most of all in the magnets Fe and FeSn, at 1.7 and 2.6 times the measured."}, "notes": ["BoltzTraP2 interpolated the bands from 396 irreducible k-points. The sums over the Fermi surface are at 300 K, without spin–orbit coupling. The plasma frequency is Drude's, unscreened. All electrons are taken to have one mean free path λ, which isn't calculated. Correlations that make electrons heavier are left out."], "structure": {"cell": {"a": 4.759, "c": 23.504}, "sites": [["Sc", "6c", 0, 0, 0.1234], ["Sc", "6c", 0, 0, 0.3744], ["Au", "3a", 0, 0, 0], ["Au", "6c", 0, 0, 0.2425], ["Zn", "3b", 0, 0, 0.5]], "relaxed_in": "r²SCAN", "starting_structure": "a calculated one from the Alexandria database"}, "values": {"plasma_frequency_eV": 4.29, "rms_fermi_velocity_1e5_m_per_s": 4.72, "resistivity_times_mean_free_path_1e-16_ohm_m2": 13.2, "lowest_plasma_frequency_eV": 3.89, "highest_plasma_frequency_eV": 4.48, "resistivity_times_mean_free_path_along_best_axis_1e-16_ohm_m2": 12.5, "resistivity_times_mean_free_path_along_worst_axis_1e-16_ohm_m2": 14.8}, "ground_state": {"method": "r²SCAN", "program": "dft", "energy_above_hull_meV_per_atom": 2, "magnetic_order": "none"}, "notes_on_the_results": {"notes": ["The plasma frequency is 4.48 eV in the ab plane and 3.89 along c, with a root mean square of 4.29. On their own k-mesh, these sums have 0.61 states per eV and atom at the Fermi level.", "The resistivity times λ is 12.5 × 10⁻¹⁶ Ω m² in the ab plane and 14.8 along c, with a harmonic mean of 13.2."]}, "run_times": {"this_property": ["r²SCAN single point with band energies, 2 runs (8 atoms, 256 k-points): 12 s (bands at 58 k-points) and 17 s (bands at 144 k-points) on 4 vCPUs (AMD EPYC).", "r²SCAN single point with band energies, 3 runs (8 atoms, 256 k-points): from 11 s to 12 s (both of those: bands at 320 k-points) on 16 vCPUs (AMD EPYC), summing to 35 s.", "BoltzTraP2, band interpolation and Boltzmann transport, 3 runs (8 atoms, 6 bands): from 5 s (58 irreducible k-points) to 6 s (396 irreducible k-points) on 4 vCPUs (AMD EPYC), summing to 17 s.", "Together these used 12 vCPU-minutes."]}}